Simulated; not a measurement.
{"formula": "TlCl2", "space_group": "I4_1/a", "property": "Bader charges", "method": {"name": "r²SCAN+rVV10, with Bader's analysis of the density", "program": "our DFT code", "known_error": "In our tests on over 100 crystals, our DFT code's and VASP's mean charges of an element differed by 0.01 e in the median, and by about 0.3 e at most, in perchlorates, where our DFT code's match a calculation with all the electrons."}, "notes": ["Sites are numbered by element in the order of the structure's list, and are given only where an element's atoms differ by 0.05 e or more.", "A Bader charge is not an oxidation state: in a salt it's usually smaller, and in an alloy it also counts how the atoms share the space.", "Our own script averages the atoms' charges, and gives any maximum of the density on a bond between two like atoms of a non-metal or metalloid to those atoms.", "The values leave out spin–orbit coupling.", "The remaining notes are on the crystal's structure and ground state.", "The gap of a halide in r²SCAN+rVV10 is typically 25 to 35% too narrow, by our tests."], "structure": {"origin_choice": 2, "cell": {"a": 6.975, "c": 15.058}, "sites": [["Tl", "4a", 0, 0.25, 0.125], ["Tl", "4b", 0, 0.25, 0.625], ["Cl", "16f", 0.1708, 0.0082, 0.2141]], "relaxed_in": "r²SCAN+rVV10", "starting_structure": "a calculated one from the Materials Project"}, "values": {"mean_charges_e": {"Tl": 1.08, "Cl": -0.54}, "charges_of_unlike_sites_e": {"Tl1": 1.36, "Tl2": 0.79}, "mean_basin_volumes_Å3": {"Tl": 25.2, "Cl": 32.0}}, "ground_state": {"method": "r²SCAN+rVV10", "program": "our DFT code", "energy_above_hull_meV_per_atom": 12, "magnetic_order": "none"}, "notes_on_the_results": {"notes": ["The basins leave out 2% of the cell, where the density is under 0.001 electrons per bohr³."]}, "run_times": {"this_property": ["Our DFT code, r²SCAN+rVV10 single point with Bader charges (12 atoms, 128 k-points): 46 s on 4 vCPUs (Intel Xeon)."]}}